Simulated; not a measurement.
{"formula": "GeBr2F10", "space_group": "P2_1/c", "property": "effective masses", "method": {"name": "r²SCAN+rVV10 without spin–orbit coupling or phonons, as the bare bands' conductivity masses, averaged over each edge's carriers at 300 K", "program": "The DFT code and BoltzTraP2 26.3.1", "known_error": "We have no test on bands as narrow as its holes', whose masses depend strongly on the functional, and whose real carriers often hop as small polarons, while in our tests the electrons' masses of 12 semiconductors were 8% off HSE06's."}, "notes": ["A carrier's mass is the harmonic mean over directions.", "The distance to the next band is the least at one k-point, among the states within 0.1 eV of the edge.", "A density-of-states mass gives the effective density of states at 300 K, and can lie under the conductivity mass where a band isn't parabolic.", "Values are capped at 50 mₑ. A heavier mass is only rough, and the interpolation's noise can make it far too light.", "Coordinates of k are in the reciprocal axes of the conventional cell.", "The remaining notes are on the crystal's structure and ground state.", "The gap of a halide in r²SCAN+rVV10 is typically 25 to 35% too narrow, by our tests."], "values": {"electron_mass_mₑ": 2.4, "electron_masses_by_direction_mₑ": {"at 4° from [10−1]": 2.1, "along b": 2.3, "at 19° from [101]": 2.9}, "electron_density_of_states_mass_mₑ": 2.3, "effective_density_of_conduction_states_at_300_K_per_cm3": 8.9e+19, "conduction_bottom_at": "zone-boundary point k = (0.5, 0, 0)", "distance_to_the_next_conduction_band_eV": 0.02, "hole_mass_mₑ": 18, "hole_masses_by_direction_mₑ": {"at 19° from [101]": 8.7, "at 4° from [10−1]": 23, "along b": "over 50"}, "hole_density_of_states_mass_mₑ": 13, "effective_density_of_valence_states_at_300_K_per_cm3": 1.2e+21, "valence_top_at": "Γ", "distance_to_the_next_valence_band_eV": 0.0}, "structure": {"cell": {"a": 5.045, "b": 12.551, "c": 6.46, "beta": 115.41}, "sites": [["Ge", "2a", 0, 0, 0], ["Br", "4e", 0.317, 0.1374, 0.6628], ["F", "4e", 0.0104, 0.1823, 0.4226], ["F", "4e", -0.0093, 0.0403, 0.7229], ["F", "4e", 0.2873, 0.5979, 0.5358], ["F", "4e", 0.2692, 0.0951, 0.1425], ["F", "4e", 0.4469, 0.7141, 0.9101]], "relaxed_in": "r²SCAN+rVV10", "starting_structure": "a calculated one from the Materials Project"}, "ground_state": {"method": "r²SCAN+rVV10", "program": "dft", "energy_above_hull_meV_per_atom": 0, "magnetic_order": "none"}, "notes_on_the_results": {"notes": ["Holes, whose edge lies at Γ: 8.72 mₑ at 19° from [101], 23.0 at 4° from [10−1] and 82 along b, with a harmonic mean of 17.6. Their density-of-states mass, with all bands and valleys, is 13.2 mₑ. At the edge's own wavevector, the next band lies 0.03 eV lower. Among the states within 0.1 eV of the edge, that vertical distance falls to zero."]}, "run_times": {"this_property": ["r²SCAN+rVV10 single point with band energies, 5 runs (26 atoms, 24 k-points): from 13 s (bands at 54 k-points) to 28 s (bands at 320 k-points) on 16 vCPUs (AMD EPYC), summing to 1.8 min.", "r²SCAN+rVV10 single point with band energies (26 atoms, 24 k-points, bands at 5 k-points): 15 s on 4 vCPUs (AMD EPYC).", "BoltzTraP2, band interpolation and Boltzmann transport (26 atoms, 8 bands, 393 irreducible k-points): 13 s on 4 vCPUs (Intel Xeon).", "Together these used 30 vCPU-minutes."]}}